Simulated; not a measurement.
{"formula": "Zr2NbGa2", "space_group": "P4/mbm", "property": "relaxed structure and formation energy", "method": {"name": "r²SCAN", "program": "our DFT code", "known_error": "On alloys and other crystals with few anions or none in our tests, it missed measured formation enthalpies by 0.05 eV per atom and volumes by 1.5% on average. Its competing phases and elements may have used any of our builds. Put on one zero, their energies agreed within 0.13 meV per atom in nine of ten, but about one magnetic run in fifty ended in another state."}, "notes": ["A learned potential took the relaxation's first steps, and DFT finished it. No distortion of lower symmetry was looked for, except any that an order of spins or orbitals brings, so the crystal may be unstable against one.", "The hull is built from a list of measured and predicted phases of these elements, in the same method. Most of those were relaxed by a learned potential and then loosely by DFT, which in a few left the potential's cell as it was.", "In our tests the cohesive energies of 22 transition metals missed by 0.4 eV per atom on average, and a compound carries its elements' errors in proportion.", "The states at the Fermi level are averaged over about 0.1 eV.", "The formation energy is relative to ω-Zr (lower in r²SCAN than its usual form), bcc Nb and α-Ga.", "Our list of phases has no other structure of this formula, so none was compared.", "r²SCAN can give a metal moments that are too large, or that the real one lacks, and can choose the wrong order."], "values": {"formation_energy_eV_per_atom": -0.554, "energy_above_hull_meV_per_atom": 50, "cohesive_energy_eV_per_atom": 5.25, "band_gap_eV": 0.0, "states_at_fermi_level_per_eV_per_atom": 0.73, "unenhanced_sommerfeld_coefficient_mJ_per_K2_per_mol_of_atoms": 1.71, "density_g_per_cm3": 7.28, "volume_Å3_per_atom": 18.93, "magnetic_order": "antiferromagnetic", "kind_of_order_is_decided_in_this_method": true, "net_moment_μB_per_formula_unit": 0.0, "dimensions_of_bonding": 3, "is_polar": false, "nearest_neighbours_Å": {"Ga–Ga": 2.52, "Zr–Ga": 2.73, "Nb–Ga": 2.83}, "neighbours": {"Zr": "6 Ga (2 at 2.73 and 4 at 2.87 Å), 4 Nb at 3.22 Å and 7 Zr (1 at 3.59, 2 at 3.70 and 4 at 3.72 Å)", "Nb": "4 Ga at 2.83 Å and 8 Zr at 3.22 Å [distorted cuboctahedron]", "Ga": "1 Ga at 2.52 Å, 6 Zr (2 at 2.73 and 4 at 2.87 Å) and 2 Nb at 2.83 Å"}, "shortest_distances_of_other_pairs_Å": {"Nb–Nb": 3.7}, "lowest_mixture_of_other_formulas": [{"formula": "Zr3Nb2Ga3", "space_group": "P6_3/mcm", "share_of_atoms": 0.8, "formation_energy_eV_per_atom": -0.574, "structure_is_by_analogy": true}, {"formula": "ZrGa", "space_group": "I4_1/amd", "share_of_atoms": 0.2, "formation_energy_eV_per_atom": -0.724, "structure_is_from": "the Materials Project"}], "energy_above_that_mixture_meV_per_atom": 50}, "structure": {"cell": {"a": 7.15, "c": 3.702}, "sites": [["Zr", "4g", 0.1774, 0.6774, 0], ["Nb", "2b", 0, 0, 0.5], ["Ga", "4h", 0.3753, 0.8753, 0.5]], "relaxed_in": "r²SCAN", "before_relaxation": {"source": "a calculated one from the Alexandria database", "space_group": "P4/mbm", "cell": {"a": 7.165, "c": 3.714}, "sites": [["Zr", "4g", 0.1778, 0.6778, 0], ["Nb", "2b", 0, 0, 0.5], ["Ga", "4h", 0.3749, 0.8749, 0.5]]}}, "repeats": [{"of": "relaxation and ground state", "report": ["VASP relaxed Zr₂NbGa₂ again in r²SCAN, from our DFT code's structure but with its own starting spins, with VASP's own PAW files and energies of the elements. Our DFT code's values are in brackets.", "It has space group P4/mbm, with a = 7.150 Å (7.150 Å), c = 3.703 Å (3.702 Å), and no atom shifted by more than 0.003 Å within the cell.", "Formation energy: −0.556 eV per atom (−0.554).", "Volume: 18.93 Å³ per atom (18.93).", "Gap: 0.00 eV (0.00).", "Net moment: 0.00 μB per formula unit (0.00).", "Largest site moment: 0.66 μB (0.67).", "Magnetism: antiferromagnetic, with no net moment. Spins are opposed in all of the Nb–Nb pairs at 3.70 Å and in none at 5.06 Å. The spins form alternating (001) layers, 3.7 Å apart. The moments within atomic spheres, whose radii are about 0.4 of each atom's shortest bond and so grow with it, are Nb ±0.66 μB.", "This is the lowest state found from ten collinear starts. On the structure relaxed from parallel spins, rougher runs with fewer k-points give the states these energies in meV per Nb, by the share of Nb–Nb pairs that are opposed: this order (all at 3.70 Å and none at 5.04 Å), −14.8; all at 3.70 Å and half at 5.04 Å (0.4 μB on Nb), −2.5; all at 3.70 Å and all at 5.04 Å (0.4 μB on Nb), −0.8; no moments, −0.1; parallel (0.3 μB on Nb), 0. With each relaxed and with the full k-points, this state lies 11.9 meV per Nb below the state without moments."], "run_times": {"this_calculation": ["The learned potential PET-OMat, finite-difference Hessian to precondition DFT's relaxation, 3 runs: from 7 s (10 atoms) to 9 s (20 atoms) on 4 vCPUs (AMD EPYC), summing to 24 s."]}}], "run_times": {"relaxation_and_ground_state": ["The learned potential PET-MAD, first guess at the structure, which DFT may not use (10 atoms): 10 s on 4 vCPUs (AMD EPYC).", "Our DFT code, r²SCAN single point, 9 runs (10 atoms): from 7 s (192 k-points, light settings) to 18 s (160 k-points, spin-polarised, light settings) on 4 vCPUs (AMD EPYC), summing to 2.0 min.", "Our DFT code, r²SCAN single point, 8 runs (spin-polarised): from 11 s (20 atoms, 96 k-points, light settings) to 65 s (40 atoms, 4×4×4 k-mesh, light settings) on 16 vCPUs (AMD EPYC), summing to 3.5 min.", "Our DFT code, r²SCAN relaxation, 2 runs (10 atoms, 192 k-points, 5 steps): 11 to 17 s each on 4 vCPUs (AMD EPYC).", "Our DFT code, r²SCAN relaxation, 3 runs: from 11 s (10 atoms, 450 k-points, 4 steps) to 35 s (20 atoms, 96 k-points, spin-polarised, 5 steps) on 16 vCPUs (AMD EPYC), summing to 57 s.", "Our DFT code, r²SCAN single point with band energies (20 atoms, 250 k-points, bands at 88 k-points, spin-polarised): 60 s on 16 vCPUs (AMD EPYC).", "Together these used 98 vCPU-minutes."]}}